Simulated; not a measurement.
{"formula": "BaCaAuZn", "space_group": "Amm2", "property": "electric field gradients and quadrupole couplings", "method": {"name": "r²SCAN", "program": "dft", "known_error": "These runs use's own PAW data, which differ from the ground state's."}, "notes": ["The gradients are for atoms at rest. Vzz is the tensor's principal value of largest size. A coupling is the size of eQVzz/h, for the isotope's tabulated quadrupole moment Q (Stone, IAEA, INDC(NDS)-0833, 2021).", "Spin–orbit coupling is left out, which can move the gradients at and beside Au. In our tests it moved some heavy elements' by next to nothing, and Bi's in Bi₂Se₃ by over half."], "caution": "Some of these results are doubtful; see the notes after them.", "structure": {"cell": {"a": 4.48, "b": 4.495, "c": 12.148}, "sites": [["Ba", "2a", 0, 0, 0], ["Ca", "2b", 0.5, 0, 0.2823], ["Au", "2a", 0, 0, 0.7198], ["Zn", "2b", 0.5, 0, 0.6038]], "relaxed_in": "r²SCAN", "starting_structure": "a calculated one from the Alexandria database"}, "values": {"sites": {"Ba": {"Vzz_1e21_V_per_m2": 3.79, "asymmetry": 0.89, "isotope": "137Ba", "quadrupole_coupling_size_MHz": 21.6, "highest_NQR_line_MHz": 12.2}, "Ca": {"Vzz_1e21_V_per_m2": 1.97, "asymmetry": 0.6, "isotope": "43Ca", "quadrupole_coupling_size_MHz": 1.94, "highest_NQR_line_MHz": 0.401}, "Au": {"Vzz_1e21_V_per_m2": -17.4, "asymmetry": 0.06, "Vzz_axis": "along a", "isotope": "197Au", "quadrupole_coupling_size_MHz": 231, "highest_NQR_line_MHz": 115}, "Zn": {"Vzz_1e21_V_per_m2": 5.02, "asymmetry": 0.09, "isotope": "67Zn", "quadrupole_coupling_size_MHz": 14.8, "highest_NQR_line_MHz": 4.43}}}, "ground_state": {"method": "r²SCAN", "program": "dft", "energy_above_hull_meV_per_atom": 62, "magnetic_order": "none"}, "notes_on_the_results": {"notes": ["By Löwdin's projections in the DFT code, Au's d orbitals hold 9.72 electrons, and dxy + dx²−y² − (dxz + dyz)/2 − dz² is +0.01, with z along the axis of Vzz. These counts move charge from anions to cations, so they compare only between sites with like neighbours, and to about 0.03 electron. A positive imbalance makes Vzz more positive, but uneven p orbitals, which aren't counted, often outweigh it.", "The gradient at Au is less sure than the known error says. Those of linear gold(I) were 11 to 38% too small, and those of square-planar gold(III) up to 1.9 mm/s off, most of all where the measured one is near zero.", "At Ba, Ca and Zn, a coarser mesh of k-points may change the gradient by up to a quarter, or by 0.04 × 10²¹ V/m² where it is small.", "Where the asymmetry is near 1, Vzz's sign and axis say little."]}, "run_times": {"this_property": ["r²SCAN single point with electric field gradients (4 atoms, 8,400 k-points): 97 s on 16 vCPUs (Intel Xeon).", "r²SCAN single point with electric field gradients on a coarser k-mesh as a check (4 atoms, 3,234 k-points): 2.7 min on 4 vCPUs (Intel Xeon).", "r²SCAN single point (4 atoms, 1,760 k-points): 65 s on 4 vCPUs (AMD EPYC).", "Together these used 41 vCPU-minutes."]}}